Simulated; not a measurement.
{"material": "KTaO₃/CaSnO₃ on SrTiO₃(001)", "family": "junctions of perovskite oxides", "design": {"substrate": "SrTiO3", "face": "001", "first": "KTaO3", "second": "CaSnO3"}, "junction": "KTaO₃/CaSnO₃ on SrTiO₃(001)", "structure": "perovskite", "substrate": "SrTiO₃", "face": "(001)", "method": {"program": "dft", "version": "0.2.0 for most permittivities and relaxations of superlattices", "settings": "PAW at 520 eV. Each layer is relaxed in r²SCAN as a strained bulk crystal. Its band edges are those of a dielectric-dependent hybrid, which is PBE0 with its share of exact exchange set once to the inverse of the layer's electronic permittivity in r²SCAN. r²SCAN adds the shifts from a finer k-mesh and from spin–orbit coupling. The potentials at the atoms of an r²SCAN superlattice line up the two layers, whose middles are held while the interfaces relax, and the barriers are the mean of its two interfaces'."}, "check_against_measurements": {"summary": "The barrier for holes was compared with five measured junctions (Schafranek et al., 2011; Treske et al., 2015; Baniecki et al., 2017; Kim et al., 2019; Hoffmann et al., 2026), which are too few for a verdict. Two of the five are photoemission values that their authors think 0.3 and 0.4 eV too small, and two more junctions were left out since laboratories disagree. Its mean error was 0.58 eV in a value, more than the measured values' mean size of 0.34 eV, and 0.43 eV in a change between two junctions, which beats predicting no change (0.73 eV) only through one of the five. Two barriers calculated as 1.1 eV were measured as 0.16 and 0.30 eV, and one calculated as −0.54 eV as 0.15 eV. HSE06, which hadn't been chosen beforehand, did better on the same five, with 0.37 eV in a value and 0.16 eV in a change. The barrier for electrons did worse than predicting no change, with a mean error of 1.2 eV on six junctions, whose values were derived from valence offsets and gaps, or from tunnelling fits that their authors call underestimates (Kim et al., 2017 and 2019; Cho et al., 2021). Alloys and the gaps are unchecked.", "properties": {"barrier for holes": {"bar": "missed, with too few cases, an error in a change of 0.43 eV, against a bar of 0.35 and 0.73 for predicting no change, and an error in a value of 0.58 eV, against a bar of 0.17", "least_change_taken_as_resolved": "0.75 eV"}}, "failed": {"barrier for electrons": "an error in a change of 0.83 eV, against a bar of 0.13 and 0.27 for predicting no change"}}, "warnings": "An alloy is one small ordered cell, the interfaces are undoped, and the atoms don't vibrate. Whether a layer could be grown, or would relax its strain, separate or take another structure, is untested. Each bulk layer keeps a centre of inversion, so a ferroelectric is calculated unpolarised. The superlattice's free planes can polarise. In five junctions with a titanate, barring their moves in the plane changed the r²SCAN line-up by up to 0.05 eV. Relaxed in the DFT code's r²SCAN, eleven alloys' lattice constants lay from 0.1% below to 0.8% above the interpolated ones, so an alloy's strains can be out by that much. Two B cations in equal amounts are in rock-salt order, whose gap may be far from a random alloy's. The layers share an AO plane at one interface and a BO₂ plane at the other, and the barriers are the mean of the two. Those planes leave no charge even where the cations' valences differ, so any electron gas is left out.", "definitions": "The barrier for electrons is the second layer's conduction edge less the first's, and that for holes is the first's valence edge less the second's. Of the four methods, the last is the result, and the only one that the check against measurements speaks of. The substrate only sets the lattice in the plane. Strain is positive under tension, against a lattice that in an alloy is interpolated linearly between calculated ones.", "barriers_from_the_first_layer_into_the_second_eV": {"r²SCAN": {"electrons": 0.647, "holes": 0.107}, "HSE06": {"electrons": 0.538, "holes": 0.206}, "dielectric-dependent hybrid": {"electrons": 0.662, "holes": 0.524}, "that hybrid with spin–orbit coupling": {"electrons": 0.809, "holes": 0.525}}, "calculated_alignment": "straddling (type I)", "layers": [{"material": "KTaO₃", "is_an_ordered_model_of_an_alloy": false, "strains_along_the_cell_vectors_in_the_plane_percent": [-2.11, -2.11], "principal_strains_in_the_plane_percent": [-2.11, -2.11], "strain_along_the_growth_percent": 0.8, "mean_bonds_A": {"Ta–O": 1.972}, "mean_B_O_B_angles_degrees": {"in the plane": 179.8, "across the plane": 180.0}, "electronic_permittivity_r2scan": 4.86, "share_of_exact_exchange": 0.206, "orbitals_of_the_edges_r2scan": {"valence": {"O 2p": 0.999}, "conduction": {"Ta 5d": 1.0}}, "gap_eV": {"r²SCAN": 2.68, "HSE06": 3.64, "dielectric-dependent hybrid": 3.999, "that hybrid with spin–orbit coupling": 3.854}, "structure_before_relaxing_A": {"symbols": ["O", "O", "O", "O", "O", "O", "O", "O", "O", "O", "O", "O", "Ta", "Ta", "Ta", "Ta", "K", "K", "K", "K"], "cell": [[5.524, 0.0, 0.0], [0.0, 5.524, 0.0], [0.0, 0.0, 8.082705]], "positions": [[1.2429, 1.5191, -0.202078], [4.0049, 1.2429, 0.202078], [1.5191, 4.2811, -0.202078], [4.2811, 4.0049, 0.202078], [0.276186, 0.0, 2.020676], [2.485814, 2.762, 2.020676], [1.2429, 1.5191, 4.24343], [4.0049, 1.2429, 3.839274], [1.5191, 4.2811, 4.24343], [4.2811, 4.0049, 3.839274], [-0.276186, 0.0, 6.062029], [3.038186, 2.762, 6.062029], [0.0, 0.0, 0.0], [2.762, 2.762, 0.0], [0.0, 0.0, 4.041352], [2.762, 2.762, 4.041352], [2.762, 0.0, 2.020676], [0.0, 2.762, 2.020676], [2.762, 0.0, 6.062029], [0.0, 2.762, 6.062029]]}, "structure_after_relaxing_A": {"symbols": ["O", "O", "O", "O", "O", "O", "O", "O", "O", "O", "O", "O", "Ta", "Ta", "Ta", "Ta", "K", "K", "K", "K"], "cell": [[5.524, 0.0, 0.0], [0.0, 5.524, 0.0], [0.0, 0.0, 8.043456]], "positions": [[1.378832, 1.383162, 8.042561], [4.140832, 1.378838, 0.000896], [1.383168, 4.145162, 8.042561], [4.145168, 4.140838, 0.000896], [0.00083, 0.000186, 2.010864], [2.76117, 2.762186, 2.010864], [1.378832, 1.383162, 4.022624], [4.140832, 1.378838, 4.020832], [1.383168, 4.145162, 4.022624], [4.145168, 4.140838, 4.020832], [5.52317, -0.000186, 6.032592], [2.76283, 2.761814, 6.032592], [0.0, 0.0, -0.0], [2.762, 2.762, -0.0], [0.0, 0.0, 4.021728], [2.762, 2.762, 4.021728], [2.761977, -3e-06, 2.010864], [2.3e-05, 2.761997, 2.010864], [2.762023, 3e-06, 6.032592], [-2.3e-05, 2.762003, 6.032592]]}}, {"material": "CaSnO₃", "is_an_ordered_model_of_an_alloy": false, "strains_along_the_cell_vectors_in_the_plane_percent": [-1.23, -1.23], "principal_strains_in_the_plane_percent": [-1.23, -1.23], "strain_along_the_growth_percent": 0.82, "mean_bonds_A": {"Sn–O": 2.053}, "mean_B_O_B_angles_degrees": {"in the plane": 146.3, "across the plane": 147.1}, "electronic_permittivity_r2scan": 3.89, "share_of_exact_exchange": 0.257, "orbitals_of_the_edges_r2scan": {"valence": {"O 2p": 0.989, "Sn 4d": 0.005, "Ca 3p": 0.006}, "conduction": {"O 2s": 0.253, "O 2p": 0.213, "Sn 5s": 0.388, "Ca 3s": 0.007, "Ca 4s": 0.139}}, "gap_eV": {"r²SCAN": 3.435, "HSE06": 4.385, "dielectric-dependent hybrid": 5.185, "that hybrid with spin–orbit coupling": 5.189}, "structure_before_relaxing_A": {"symbols": ["O", "O", "O", "O", "O", "O", "O", "O", "O", "O", "O", "O", "Sn", "Sn", "Sn", "Sn", "Ca", "Ca", "Ca", "Ca"], "cell": [[5.524, 0.0, 0.0], [0.0, 5.524, 0.0], [0.0, 0.0, 7.968127]], "positions": [[1.2429, 1.5191, -0.199221], [4.0049, 1.2429, 0.199221], [1.5191, 4.2811, -0.199221], [4.2811, 4.0049, 0.199221], [0.276176, 0.0, 1.992032], [2.485824, 2.762, 1.992032], [1.2429, 1.5191, 4.183284], [4.0049, 1.2429, 3.784843], [1.5191, 4.2811, 4.183284], [4.2811, 4.0049, 3.784843], [-0.276176, 0.0, 5.976095], [3.038176, 2.762, 5.976095], [0.0, 0.0, 0.0], [2.762, 2.762, 0.0], [0.0, 0.0, 3.984064], [2.762, 2.762, 3.984064], [2.762, 0.0, 1.992032], [0.0, 2.762, 1.992032], [2.762, 0.0, 5.976095], [0.0, 2.762, 5.976095]]}, "structure_after_relaxing_A": {"symbols": ["O", "O", "O", "O", "O", "O", "O", "O", "O", "O", "O", "O", "Sn", "Sn", "Sn", "Sn", "Ca", "Ca", "Ca", "Ca"], "cell": [[5.524, 0.0, 0.0], [0.0, 5.524, 0.0], [0.0, 0.0, 7.974237]], "positions": [[1.088994, 1.664017, 7.544875], [3.850994, 1.097983, 0.429362], [1.673006, 4.426017, 7.544875], [4.435006, 3.859983, 0.429362], [0.55669, 0.193987, 1.993559], [2.20531, 2.955987, 1.993559], [1.088994, 1.664017, 4.41648], [3.850994, 1.097983, 3.557757], [1.673006, 4.426017, 4.41648], [4.435006, 3.859983, 3.557757], [4.96731, -0.193987, 5.980678], [3.31869, 2.568013, 5.980678], [0.0, 0.0, 0.0], [2.762, 2.762, 0.0], [0.0, 0.0, 3.987119], [2.762, 2.762, 3.987119], [2.826311, -0.269662, 1.993559], [-0.064311, 2.492338, 1.993559], [2.697689, 0.269662, 5.980678], [0.064311, 3.031662, 5.980678]]}}], "superlattice": {"thicknesses_A": {"CaSnO₃": 21.9, "KTaO₃": 26.1}, "atoms_held": [1, 3, 6, 8, 11, 14, 17, 20, 23, 26, 29, 31, 34, 36, 39, 42, 45, 48, 51, 53, 56, 59, 63, 66, 70, 73, 76, 79, 82, 85, 89, 92, 95, 98, 102, 105, 108, 111, 115, 118], "structure_before_relaxing_A": {"symbols": ["O", "O", "O", "O", "O", "O", "O", "O", "O", "O", "O", "O", "O", "O", "O", "O", "O", "O", "O", "O", "O", "O", "O", "O", "O", "O", "O", "O", "O", "O", "O", "O", "O", "Sn", "Sn", "Sn", "Sn", "Sn", "Sn", "Sn", "Sn", "Sn", "Sn", "Sn", "Ca", "Ca", "Ca", "Ca", "Ca", "Ca", "Ca", "Ca", "Ca", "Ca", "Ca", "O", "O", "O", "O", "O", "O", "O", "O", "O", "O", "O", "O", "O", "O", "O", "O", "O", "O", "O", "O", "O", "O", "O", "O", "O", "O", "O", "O", "O", "O", "O", "O", "O", "O", "O", "O", "O", "O", "O", "Ta", "Ta", "Ta", "Ta", "Ta", "Ta", "Ta", "Ta", "Ta", "Ta", "Ta", "Ta", "Ta", "K", "K", "K", "K", "K", "K", "K", "K", "K", "K", "K", "K", "K"], "cell": [[5.524, 0.0, 0.0], [0.0, 5.524, 0.0], [0.0, 0.0, 48.070384]], "positions": [[1.088994, 1.664017, 47.641022], [1.088994, 1.664017, 7.544875], [1.088994, 1.664017, 15.519112], [3.850994, 1.097983, 8.403599], [3.850994, 1.097983, 16.377836], [1.673006, 4.426017, 47.641022], [1.673006, 4.426017, 7.544875], [1.673006, 4.426017, 15.519112], [4.435006, 3.859983, 8.403599], [4.435006, 3.859983, 16.377836], [0.55669, 0.193987, 1.993559], [0.55669, 0.193987, 9.967796], [0.55669, 0.193987, 17.942033], [2.20531, 2.955987, 1.993559], [2.20531, 2.955987, 9.967796], [2.20531, 2.955987, 17.942033], [1.088994, 1.664017, 4.41648], [1.088994, 1.664017, 12.390717], [1.088994, 1.664017, 20.364954], [3.850994, 1.097983, 3.557757], [3.850994, 1.097983, 11.531994], [3.850994, 1.097983, 19.506231], [1.673006, 4.426017, 4.41648], [1.673006, 4.426017, 12.390717], [1.673006, 4.426017, 20.364954], [4.435006, 3.859983, 3.557757], [4.435006, 3.859983, 11.531994], [4.435006, 3.859983, 19.506231], [4.96731, 5.330013, 5.980678], [4.96731, 5.330013, 13.954915], [3.31869, 2.568013, 5.980678], [3.31869, 2.568013, 13.954915], [3.31869, 2.568013, 21.929152], [0.0, 0.0, -0.0], [0.0, 0.0, 7.974237], [0.0, 0.0, 15.948474], [2.762, 2.762, 7.974237], [2.762, 2.762, 15.948474], [0.0, 0.0, 3.987119], [0.0, 0.0, 11.961356], [0.0, 0.0, 19.935593], [2.762, 2.762, 3.987119], [2.762, 2.762, 11.961356], [2.762, 2.762, 19.935593], [2.826311, 5.254338, 1.993559], [2.826311, 5.254338, 9.967796], [2.826311, 5.254338, 17.942033], [5.459689, 2.492338, 1.993559], [5.459689, 2.492338, 9.967796], [5.459689, 2.492338, 17.942033], [2.697689, 0.269662, 5.980678], [2.697689, 0.269662, 13.954915], [0.064311, 3.031662, 5.980678], [0.064311, 3.031662, 13.954915], [0.064311, 3.031662, 21.929152], [1.378832, 1.383162, 23.939121], [1.378832, 1.383162, 31.982577], [1.378832, 1.383162, 40.026033], [4.140832, 1.378838, 23.940912], [4.140832, 1.378838, 31.984368], [4.140832, 1.378838, 40.027824], [4.140832, 1.378838, 0.000896], [1.383168, 4.145162, 23.939121], [1.383168, 4.145162, 31.982577], [1.383168, 4.145162, 40.026033], [4.145168, 4.140838, 23.940912], [4.145168, 4.140838, 31.984368], [4.145168, 4.140838, 40.027824], [4.145168, 4.140838, 0.000896], [0.00083, 0.000186, 25.95088], [0.00083, 0.000186, 33.994336], [0.00083, 0.000186, 42.037792], [2.76117, 2.762186, 25.95088], [2.76117, 2.762186, 33.994336], [2.76117, 2.762186, 42.037792], [1.378832, 1.383162, 27.96264], [1.378832, 1.383162, 36.006096], [1.378832, 1.383162, 44.049552], [4.140832, 1.378838, 27.960848], [4.140832, 1.378838, 36.004304], [4.140832, 1.378838, 44.04776], [1.383168, 4.145162, 27.96264], [1.383168, 4.145162, 36.006096], [1.383168, 4.145162, 44.049552], [4.145168, 4.140838, 27.960848], [4.145168, 4.140838, 36.004304], [4.145168, 4.140838, 44.04776], [5.52317, 5.523814, 21.929152], [5.52317, 5.523814, 29.972608], [5.52317, 5.523814, 38.016064], [5.52317, 5.523814, 46.05952], [2.76283, 2.761814, 29.972608], [2.76283, 2.761814, 38.016064], [2.76283, 2.761814, 46.05952], [0.0, 0.0, 23.940016], [0.0, 0.0, 31.983472], [0.0, 0.0, 40.026928], [2.762, 2.762, 23.940016], [2.762, 2.762, 31.983472], [2.762, 2.762, 40.026928], [2.762, 2.762, -0.0], [0.0, 0.0, 27.961744], [0.0, 0.0, 36.0052], [0.0, 0.0, 44.048656], [2.762, 2.762, 27.961744], [2.762, 2.762, 36.0052], [2.762, 2.762, 44.048656], [2.761977, 5.523997, 25.95088], [2.761977, 5.523997, 33.994336], [2.761977, 5.523997, 42.037792], [2.3e-05, 2.761997, 25.95088], [2.3e-05, 2.761997, 33.994336], [2.3e-05, 2.761997, 42.037792], [2.762023, 3e-06, 21.929152], [2.762023, 3e-06, 29.972608], [2.762023, 3e-06, 38.016064], [2.762023, 3e-06, 46.05952], [5.523977, 2.762003, 29.972608], [5.523977, 2.762003, 38.016064], [5.523977, 2.762003, 46.05952]]}, "structure_after_relaxing_A": {"symbols": ["O", "O", "O", "O", "O", "O", "O", "O", "O", "O", "O", "O", "O", "O", "O", "O", "O", "O", "O", "O", "O", "O", "O", "O", "O", "O", "O", "O", "O", "O", "O", "O", "O", "Sn", "Sn", "Sn", "Sn", "Sn", "Sn", "Sn", "Sn", "Sn", "Sn", "Sn", "Ca", "Ca", "Ca", "Ca", "Ca", "Ca", "Ca", "Ca", "Ca", "Ca", "Ca", "O", "O", "O", "O", "O", "O", "O", "O", "O", "O", "O", "O", "O", "O", "O", "O", "O", "O", "O", "O", "O", "O", "O", "O", "O", "O", "O", "O", "O", "O", "O", "O", "O", "O", "O", "O", "O", "O", "O", "Ta", "Ta", "Ta", "Ta", "Ta", "Ta", "Ta", "Ta", "Ta", "Ta", "Ta", "Ta", "Ta", "K", "K", "K", "K", "K", "K", "K", "K", "K", "K", "K", "K", "K"], "cell": [[5.524, 0.0, 0.0], [0.0, 5.524, 0.0], [0.0, 0.0, 48.070384]], "positions": [[1.155805, 1.651313, 47.975962], [1.088994, 1.664017, 7.544875], [1.086941, 1.659751, 15.497143], [3.850994, 1.097983, 8.403599], [3.831245, 1.085289, 16.366078], [1.672855, 4.382472, 47.979204], [1.673006, 4.426017, 7.544875], [1.666028, 4.425896, 15.522999], [4.435006, 3.859983, 8.403599], [4.428957, 3.862285, 16.396865], [0.479385, 0.157727, 2.023522], [0.55669, 0.193987, 9.967796], [0.523281, 0.210502, 17.924963], [2.31901, 2.892492, 1.990823], [2.20531, 2.955987, 9.967796], [2.218708, 2.924865, 17.916974], [1.083408, 1.668116, 4.402779], [1.088994, 1.664017, 12.390717], [0.991118, 1.721007, 20.295639], [3.825945, 1.072489, 3.577897], [3.850994, 1.097983, 11.531994], [3.847045, 1.114558, 19.524167], [1.677553, 4.425483, 4.396489], [1.673006, 4.426017, 12.390717], [1.576944, 4.359554, 20.194629], [4.451574, 3.83528, 3.569952], [4.435006, 3.859983, 11.531994], [4.385163, 3.866367, 19.636375], [4.964962, 5.324346, 5.987002], [4.96731, 5.330013, 13.954915], [3.321695, 2.563458, 5.988218], [3.31869, 2.568013, 13.954915], [3.115854, 2.767674, 22.000361], [0.006369, -0.021118, 0.008795], [0.0, 0.0, 7.974237], [-0.011752, 0.007873, 15.941511], [2.762, 2.762, 7.974237], [2.759319, 2.757896, 15.939591], [-0.016894, -0.002316, 4.003353], [0.0, 0.0, 11.961356], [-0.003745, 0.009482, 19.910821], [2.776146, 2.758697, 4.003797], [2.762, 2.762, 11.961356], [2.704452, 2.732655, 19.919369], [2.78499, 5.286776, 1.97063], [2.826311, 5.254338, 9.967796], [2.793018, 5.249607, 17.945193], [5.496738, 2.518864, 1.970705], [5.459689, 2.492338, 9.967796], [5.450301, 2.526398, 17.98854], [2.693004, 0.265901, 5.977095], [2.697689, 0.269662, 13.954915], [0.067805, 3.027767, 5.98069], [0.064311, 3.031662, 13.954915], [0.005991, 3.012172, 21.892197], [1.227952, 1.558728, 23.750313], [1.378832, 1.383162, 31.982577], [1.381683, 1.386234, 40.015699], [4.020028, 1.272257, 24.073859], [4.140832, 1.378838, 31.984368], [4.141407, 1.386139, 40.030685], [3.90975, 1.202705, 0.340285], [1.457808, 4.229337, 23.847669], [1.383168, 4.145162, 31.982577], [1.382136, 4.145807, 40.015681], [4.268972, 4.037687, 24.060449], [4.145168, 4.140838, 31.984368], [4.141347, 4.145554, 40.030587], [4.335076, 3.901402, 0.346586], [0.090156, 0.02576, 25.960644], [0.00083, 0.000186, 33.994336], [0.021153, 0.006657, 42.028941], [2.701045, 2.758423, 25.958637], [2.76117, 2.762186, 33.994336], [2.737998, 2.76896, 42.033653], [1.395601, 1.380236, 28.00013], [1.378832, 1.383162, 36.006096], [1.386105, 1.394189, 44.073279], [4.157183, 1.389747, 27.948176], [4.140832, 1.378838, 36.004304], [4.146867, 1.402786, 43.994118], [1.386235, 4.142852, 27.993246], [1.383168, 4.145162, 36.006096], [1.381233, 4.149729, 44.073238], [4.148312, 4.151802, 27.935336], [4.145168, 4.140838, 36.004304], [4.133426, 4.158826, 43.993947], [5.309543, 5.415959, 22.017764], [5.516333, 5.524517, 29.974869], [5.52317, 5.523814, 38.016064], [5.417283, 5.524005, 46.018765], [2.78023, 2.766627, 29.974656], [2.76283, 2.761814, 38.016064], [2.87341, 2.758681, 46.078097], [-0.005037, 0.059264, 23.945896], [0.0, 0.0, 31.983472], [0.001295, 0.003922, 40.040827], [2.799462, 2.804321, 23.941683], [2.762, 2.762, 31.983472], [2.760326, 2.765923, 40.012515], [2.708759, 2.752486, -0.018678], [0.013128, 0.003468, 27.970318], [0.0, 0.0, 36.0052], [-0.00563, 0.016347, 44.070105], [2.766417, 2.762599, 27.9677], [2.762, 2.762, 36.0052], [2.768998, 2.778209, 44.015275], [2.774923, 5.516689, 25.989895], [2.761977, 5.523997, 33.994336], [2.761485, 5.533235, 42.029253], [0.01343, 2.773112, 25.985483], [2.3e-05, 2.761997, 33.994336], [0.000336, 2.770901, 42.029271], [2.740818, 0.106695, 21.947821], [2.767323, 0.0009, 29.979984], [2.762023, 3e-06, 38.016064], [2.756599, 0.039447, 46.010143], [5.527816, 2.763812, 29.979519], [5.523977, 2.762003, 38.016064], [5.521722, 2.802257, 46.013861]]}}, "run_times": ["r²SCAN relaxation of a strained layer in the DFT code, 4 runs (20 atoms): 23 to 44 s each on 16 vCPUs (AMD EPYC).", "r²SCAN bands and permittivity of a strained layer in the DFT code, 2 runs (20 atoms): 101 to 197 s each on 16 vCPUs (Intel Xeon).", "r²SCAN, HSE06, dielectric-dependent hybrid and spin–orbit levels of a strained layer in the DFT code, 2 runs (20 atoms): 98 to 190 s each on 16 vCPUs (AMD EPYC, Intel Xeon).", "r²SCAN relaxation of the superlattice (120 atoms): 290 s on 16 vCPUs (Intel Xeon)."]}